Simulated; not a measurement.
{"formula": "Sc3ZnC2", "space_group": "P6_3/mmc", "property": "optical response and colour of a metal", "method": {"name": "r²SCAN", "program": "dft", "known_error": "In our tests on 21 metals, its reflectance near 633 nm missed the measured one by 4 percentage points in the median, but by 19 to 28 in copper, TiN and AuAl₂, and in an earlier test by 38 in VN."}, "notes": ["The spectrum is that of independent particles, without local fields or spin–orbit coupling. The free electrons' damping isn't calculated, but taken as 0.1 eV. The transitions between bands are smeared by 0.1 eV, and their lifetimes, which would smooth peaks and dips, are left out.", "A reflectance is a flat surface's at normal incidence, and the colour is that of its mirror reflection in daylight. They and ε are means over polarisations. The film is free-standing and has that mean ε, and the sunlight is AM1.5G. The sphere is far smaller than the wavelength, and a value for a range is a mean over photon energy.", "These are the figures of the magnetic order that is given, and can change much with that order. The plasma energy and colour can be far off if the moments are false.", "The lowest plasmon is taken as the first energy at which ε₁ rises through zero with an ε₂ under 2, or under 5 if that zero is sharp. The strongest peak of energy loss can lie far higher. Over 8 eV ε₁ often grazes zero, so the plasmon can be many eV wide, and another zero could have counted. Its energy hasn't been tested against measurement."], "caution": "The crystal's structure or ground state is in some doubt; see the notes after the results.", "values": {"unscreened_plasma_energy_of_free_electrons_eV": 3.3, "least_unscreened_plasma_energy_over_polarisations_eV": 1.52, "polarisation_of_plasmon_and_onset": "across c", "lowest_plasmon_eV": 12.12, "interband_onset_eV": null, "reflectance_percent": {"450 nm": 46, "550 nm": 53, "633 nm": 53, "650 nm": 54}, "permittivity_at_633_nm": {"ε1": -0.59, "ε2": 17}, "interband_ε2": {"0.5 eV": 7.3, "0.75 eV": 13, "1 eV": 18, "1.25 eV": 33, "1.5 eV": 23, "2 eV": 17, "3 eV": 7.9, "5 eV": 5.3}, "plasmonic_quality_−ε1/ε2_at_633_nm": 0.04, "colour_CIELAB": {"L*": 77, "a*": -3, "b*": 6, "C*": 7}, "sunlight_absorbed_by_an_opaque_piece_percent": 47, "daylight_through_a_10_nm_film_percent": 29, "width_of_hyperbolic_range_eV": 0.23, "absorption_of_a_small_sphere_in_water_um2_per_um3": {"400 to 700 nm": 23, "700 to 1350 nm": 5.1}, "mean_interband_ε2_from_800_to_2500_nm": 20}, "structure": {"cell": {"a": 3.373, "c": 19.318}, "sites": [["Sc", "2a", 0, 0, 0], ["Sc", "4f", "1/3", "2/3", 0.1285], ["Zn", "2b", 0, 0, 0.25], ["C", "4f", "1/3", "2/3", 0.5746]], "relaxed_in": "r²SCAN", "starting_structure": "a calculated one from the Open Quantum Materials Database"}, "ground_state": {"method": "r²SCAN", "program": "dft", "energy_above_hull_meV_per_atom": 132, "magnetic_order": "ferromagnetic", "kind_of_order_is_decided_in_this_method": false}, "notes_on_the_results": {"notes": ["The free electrons' plasma energy is 3.30 eV (3.9 across c and 1.5 along c). The plasmon is given for light polarised across c, where the crystal conducts best. That polarisation's ε₁ first rises through zero at 0.82 eV, but with an ε₂ of 18 that is too damped to count as a plasmon. The lowest zero that is sharp, or has little loss, is the plasmon at 12.12 eV.", "Up to 8 eV, the mean ε₂ of the transitions between bands has local peaks of 33 at 1.3 eV, 7.2 at 4.6 eV, 7.0 at 5.9 eV and 5.7 at 7.3 eV. For light polarised across c, the ε₂ of the transitions between bands is already over 1 at 0.3 eV, the lowest energy that is looked at, so no onset is given. A clear window, in which it stays under 1 just above the plasmon, is looked for only where the plasmon lies under 5 eV.", "At 633 nm, by axis, ε is −3.1 + 13i across c and 4.5 + 25i along c. Depending on the polarisation, it reflects 52% across c and 54% along c, a contrast of 2 points.", "The absorption of a small sphere of it in water has no strong, clear peak between 0.5 and 5 eV, but rises to 67 μm² per μm³ by 5 eV. The sphere's plasmon needs ε₁ near −3.5 and a small ε₂.", "From 0.35 eV to 0.58 eV the crystal is hyperbolic: ε₁ is negative for one polarisation and positive for another, and in both larger in size than ε₂. The loss matters least at 0.41 eV, where ε is −67 + 28i across c and 14 + 5.8i along c. Its lower end is set by the positive ε₁, and just beyond it ε is 7.0 + 8.6i along c. Its upper end is set by the negative ε₁, and just beyond it ε is −18 + 19i across c.", "The remaining notes are on the crystal's structure and ground state.", "The magnetic order is undecided, since the lowest states are too close to rank with confidence. DFT often gives a metal weak moments that the real one lacks, so this one's may not be real."]}, "run_times": {"this_property": ["r²SCAN single point with independent-particle optics (12 atoms, 675 k-points, 144 bands, k·p interpolation between the k-points, spin-polarised): 1.8 min on 16 vCPUs (Intel Xeon)."]}}